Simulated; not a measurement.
{"formula": "BaTb2ZnO5", "space_group": "Pnma", "property": "refractive index and optical absorption", "method": {"name": "r²SCAN by independent particles, moved to HSE06's gap, without excitons, local fields, phonons or spin–orbit coupling", "program": "our DFT code"}, "notes": ["The 4f electrons of Tb are held in the core, so every transition from or to them is missing, and the real crystal can absorb light below these onsets.", "The remaining notes are on the crystal's structure and ground state.", "Tb is calculated as trivalent, with its 4f electrons held in the core, so their moment and levels are left out. Its PAW file is pslibrary's, regenerated with an added f projector that was set by agreement with VASP.", "Tb's filled 4f level can really lie above the anions' bands, and narrow the gap greatly.", "The gap in r²SCAN is usually too narrow, unless a real 4f level lies inside it."], "structure": {"cell": {"a": 12.373, "b": 5.727, "c": 7.092}, "sites": [["Ba", "4c", 0.1, 0.25, 0.0768], ["Tb", "4c", 0.2077, 0.25, 0.6197], ["Tb", "4c", 0.4254, 0.25, 0.9], ["Zn", "4c", 0.3495, 0.25, 0.309], ["O", "4c", 0.3997, 0.25, 0.5727], ["O", "8d", 0.0657, 0.5037, 0.6665], ["O", "8d", 0.2248, 0.0022, 0.3572]], "relaxed_in": "r²SCAN", "starting_structure": "a measured one from the Crystallography Open Database"}, "values": {"refractive_index_at_long_wavelengths": 1.99, "electronic_permittivity": 3.97, "refractive_index_at_589_nm": 2.03, "refractive_index_at_589_nm_by_polarisation": {"along a": 2.04, "along b": 2.02, "along c": 2.02}, "birefringence_at_long_wavelengths": 0.019, "birefringence_at_589_nm": 0.02, "abbe_number": 42, "onset_of_direct_absorption_at_1_per_μm_eV": 5.29, "onset_above_band_gap_eV": 0.66, "onset_of_direct_absorption_at_10_per_μm_eV": 5.94, "direct_absorption_at_589_nm_per_μm": 0, "efficiency_of_an_ideal_solar_cell_0.5_μm_thick_by_direct_absorption_percent": 0.0}, "ground_state": {"method": "r²SCAN", "program": "our DFT code", "energy_above_hull_meV_per_atom": 0, "magnetic_order_without_4f_moments": "none"}, "notes_on_the_results": {"notes": ["Every transition is moved up by 1.03 eV, which makes the least direct gap 4.63 eV, as in HSE06. That is also its band gap.", "The transition across r²SCAN's least direct gap, at Γ, is forbidden or nearly so: its Kane energy 2|p|²/m is under 0.01 eV. The first transition at that point whose mean Kane energy is 1 eV or more lies 0.69 eV higher.", "Direct absorption that is under 1 per μm, but can still matter in a thick piece, begins at the least direct gap of 4.63 eV.", "Some polarisation reaches 1 per μm at 5.07 eV, and at 5.51 eV all of them do, a spread of 0.44 eV. By axis, it is first reached at 5.30 eV along a, 5.07 eV along b and 5.51 eV along c.", "Up to 12 eV, the mean ε₂, smoothed by 0.1 eV, has a peak of 5.5 at 11.0 eV.", "The onsets share the error of HSE06's gap. In our tests on crystals other than halides to which it gave 4 to 6 eV, HSE06 missed 14 measured band gaps by 0.4 eV on average, nearly always too narrow, and 28 edges of absorption by as much, either way."], "on_the_method": {"known_error": "We have no test with 4f electrons held in the core, and in our tests on 54 other crystals with direct gaps over 1.2 eV, it missed the refractive index measured below the gap by 3% on average."}}, "run_times": {"this_property": ["Our DFT code, HSE06 single point with band energies (36 atoms, 18 k-points, bands at 6 k-points): 8.4 min on 16 vCPUs (AMD EPYC).", "Our DFT code, r²SCAN single point with independent-particle optics, 2 runs (36 atoms, 36 k-points): 74 s (1 k-point for the optics, 122 empty bands) and 14 min (168 empty bands, k·p interpolation between the k-points) on 4 vCPUs (AMD EPYC).", "Together these used 3.3 vCPU-hours."]}}